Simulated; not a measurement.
{"series": "A free film of HfO2, 6 layers of cations thick, with 4 in each, at its crystal's own lattice, doped with 1 × (2 Sc for Hf and 1 O vacancy) in the cell", "what_changes": "the phase and its face", "about": "These values are gathered from the members' own records, and the series may have further members that aren't given here. A pair of members is compared in the methods that have both. The methods disagree on it if two put it in opposite orders, each by more than any stated margin, and it's otherwise too close to tell if one is within that margin. Signs are counted likewise. A percentage is null where the mean size is within the margin. Agreement between methods doesn't show that they're right.", "quantities": [{"quantity": "the segregation energy from the middle to the top layer, in eV for each atom of the first-named dopant", "methods_and_checks": ["Single points, in VASP unless another code is named, on r²SCAN+rVV10 structures that the learned potential PET-MAD searched, at 0 K with static nuclei. One-shot HSE06 is HSE06's energy and levels on r²SCAN+rVV10's orbitals, without self-consistency. Each member is in the lowest form that was found to keep its phase and its dopants' depth, and their sites in those needn't be alike. r²SCAN+rVV10's segregation energies, against 4 estimated from annealed surfaces (Y in ZrO2 and Al2O3, Ca in MgO and Mg in Al2O3): 143% off on average (our mark is 50%), and 3 are too large in size; 4 of 4 have the right sign. This missed our marks. Their trends across dopants, and the solution energies, are unchecked. A search with twice the effort, from another seed, found a lower form, by over 0.05 eV a cell, in 3 of 35 of the dopants' depths that keep their phase. The largest gain was 1.05 eV a cell, or 70% of their mean solution energy."], "members": [{"member": "monoclinic (P2₁/c), (-111)", "note": "Its record lists doubts. With the dopants in the second layer, the O vacancy has ended at or partly at the top face, so the values there include its own segregation.", "r²SCAN+rVV10": -0.808, "r²SCAN": -0.723, "PBEsol": -0.677, "LDA": -0.758, "one-shot HSE06": -0.662}, {"member": "monoclinic (P2₁/c), (001)", "note": "Its record lists doubts. With the dopants in the second layer, the O vacancy has ended at or partly at the top face, so the values there include its own segregation.", "r²SCAN+rVV10": -0.977, "r²SCAN": -0.9, "PBEsol": -0.905, "LDA": -1.036, "one-shot HSE06": -0.861}, {"member": "polar orthorhombic (Pca2₁), (001), with 2 × (OH⁻ added on the polarisation's positive face and H⁺ added on its negative one)", "note": "Its record lists doubts. With the dopants in the middle, the bonds of a face's layer change by 0.48 Å, though the film passes our mark, so the values that count from it include that rearrangement. Its top is the polarisation's negative face.", "r²SCAN+rVV10": -0.434, "r²SCAN": -0.331, "PBEsol": -0.338, "LDA": -0.497, "one-shot HSE06": -0.277}, {"member": "polar orthorhombic (Pca2₁), (100)", "note": "Its record lists doubts. With the dopants in the middle, the bonds of a face's layer change by 0.36 Å, though the film passes our mark, so the values that count from it include that rearrangement.", "r²SCAN+rVV10": -0.698, "r²SCAN": -0.633, "PBEsol": -0.653, "LDA": -0.761, "one-shot HSE06": -0.596}, {"member": "tetragonal (P4₂/nmc), (101)", "note": "The film leaves its phase with the dopants in the top layer and in the middle, so no value here counts from that. The undoped film may have such a lower form too, whether or not its own record has found one, so this doesn't show that the dopants cause it."}], "agreement": {"margin": 0.03, "all methods": {"on_each_member's_sign": {"agree": 4, "disagree": 0}, "on_each_pair's_order": {"agree": 5, "disagree": 0, "too_close_to_tell": 1}}, "r²SCAN against r²SCAN+rVV10": {"on_each_member's_sign": {"agree": 4, "disagree": 0}, "on_each_pair's_order": {"agree": 6, "disagree": 0}, "mean_difference": 0.0825, "mean_absolute_difference_as_percent_of_the_mean_size": 11.3, "mean_absolute_difference_in_changes_between_members_as_percent_of_their_mean_size": 7.0}, "PBEsol against r²SCAN+rVV10": {"on_each_member's_sign": {"agree": 4, "disagree": 0}, "on_each_pair's_order": {"agree": 5, "disagree": 0, "too_close_to_tell": 1}, "mean_difference": 0.086, "mean_absolute_difference_as_percent_of_the_mean_size": 11.8, "mean_absolute_difference_in_changes_between_members_as_percent_of_their_mean_size": 16.2}, "LDA against r²SCAN+rVV10": {"on_each_member's_sign": {"agree": 4, "disagree": 0}, "on_each_pair's_order": {"agree": 5, "disagree": 0, "too_close_to_tell": 1}, "mean_difference": -0.0338, "mean_absolute_difference_as_percent_of_the_mean_size": 8.1, "mean_absolute_difference_in_changes_between_members_as_percent_of_their_mean_size": 19.7}, "one-shot HSE06 against r²SCAN+rVV10": {"on_each_member's_sign": {"agree": 4, "disagree": 0}, "on_each_pair's_order": {"agree": 6, "disagree": 0}, "mean_difference": 0.13, "mean_absolute_difference_as_percent_of_the_mean_size": 17.9, "mean_absolute_difference_in_changes_between_members_as_percent_of_their_mean_size": 11.2}}}, {"quantity": "the segregation energy from the middle to the second layer, in eV for each atom of the first-named dopant", "methods_and_checks": ["Single points, in VASP unless another code is named, on r²SCAN+rVV10 structures that the learned potential PET-MAD searched, at 0 K with static nuclei. One-shot HSE06 is HSE06's energy and levels on r²SCAN+rVV10's orbitals, without self-consistency. Each member is in the lowest form that was found to keep its phase and its dopants' depth, and their sites in those needn't be alike. r²SCAN+rVV10's segregation energies, against 4 estimated from annealed surfaces (Y in ZrO2 and Al2O3, Ca in MgO and Mg in Al2O3): 143% off on average (our mark is 50%), and 3 are too large in size; 4 of 4 have the right sign. This missed our marks. Their trends across dopants, and the solution energies, are unchecked. A search with twice the effort, from another seed, found a lower form, by over 0.05 eV a cell, in 3 of 35 of the dopants' depths that keep their phase. The largest gain was 1.05 eV a cell, or 70% of their mean solution energy."], "members": [{"member": "monoclinic (P2₁/c), (-111)", "note": "Its record lists doubts. With the dopants in the second layer, the O vacancy has ended at or partly at the top face, so the values there include its own segregation.", "r²SCAN+rVV10": -0.387, "r²SCAN": -0.316, "PBEsol": -0.289, "LDA": -0.386, "one-shot HSE06": -0.295}, {"member": "monoclinic (P2₁/c), (001)", "note": "Its record lists doubts. With the dopants in the second layer, the O vacancy has ended at or partly at the top face, so the values there include its own segregation.", "r²SCAN+rVV10": -0.538, "r²SCAN": -0.504, "PBEsol": -0.49, "LDA": -0.557, "one-shot HSE06": -0.541}, {"member": "polar orthorhombic (Pca2₁), (100)", "note": "Its record lists doubts. With the dopants in the middle, the bonds of a face's layer change by 0.36 Å, though the film passes our mark, so the values that count from it include that rearrangement.", "r²SCAN+rVV10": -0.154, "r²SCAN": -0.13, "PBEsol": -0.133, "LDA": -0.153, "one-shot HSE06": -0.119}, {"member": "tetragonal (P4₂/nmc), (101)", "note": "The film leaves its phase with the dopants in the top layer and in the middle, so no value here counts from that. The undoped film may have such a lower form too, whether or not its own record has found one, so this doesn't show that the dopants cause it."}], "agreement": {"margin": 0.03, "all methods": {"on_each_member's_sign": {"agree": 3, "disagree": 0}, "on_each_pair's_order": {"agree": 3, "disagree": 0}}, "r²SCAN against r²SCAN+rVV10": {"on_each_member's_sign": {"agree": 3, "disagree": 0}, "on_each_pair's_order": {"agree": 3, "disagree": 0}, "mean_difference": 0.043, "mean_absolute_difference_as_percent_of_the_mean_size": 12.0, "mean_absolute_difference_in_changes_between_members_as_percent_of_their_mean_size": 12.2}, "PBEsol against r²SCAN+rVV10": {"on_each_member's_sign": {"agree": 3, "disagree": 0}, "on_each_pair's_order": {"agree": 3, "disagree": 0}, "mean_difference": 0.0557, "mean_absolute_difference_as_percent_of_the_mean_size": 15.5, "mean_absolute_difference_in_changes_between_members_as_percent_of_their_mean_size": 20.1}, "LDA against r²SCAN+rVV10": {"on_each_member's_sign": {"agree": 3, "disagree": 0}, "on_each_pair's_order": {"agree": 3, "disagree": 0}, "mean_difference": -0.00567, "mean_absolute_difference_as_percent_of_the_mean_size": 1.9, "mean_absolute_difference_in_changes_between_members_as_percent_of_their_mean_size": 5.2}, "one-shot HSE06 against r²SCAN+rVV10": {"on_each_member's_sign": {"agree": 3, "disagree": 0}, "on_each_pair's_order": {"agree": 3, "disagree": 0}, "mean_difference": 0.0413, "mean_absolute_difference_as_percent_of_the_mean_size": 12.0, "mean_absolute_difference_in_changes_between_members_as_percent_of_their_mean_size": 24.7}}}, {"quantity": "the segregation energy from the second to the top layer, in eV for each atom of the first-named dopant", "methods_and_checks": ["Single points, in VASP unless another code is named, on r²SCAN+rVV10 structures that the learned potential PET-MAD searched, at 0 K with static nuclei. One-shot HSE06 is HSE06's energy and levels on r²SCAN+rVV10's orbitals, without self-consistency. Each member is in the lowest form that was found to keep its phase and its dopants' depth, and their sites in those needn't be alike. r²SCAN+rVV10's segregation energies, against 4 estimated from annealed surfaces (Y in ZrO2 and Al2O3, Ca in MgO and Mg in Al2O3): 143% off on average (our mark is 50%), and 3 are too large in size; 4 of 4 have the right sign. This missed our marks. Their trends across dopants, and the solution energies, are unchecked. A search with twice the effort, from another seed, found a lower form, by over 0.05 eV a cell, in 3 of 35 of the dopants' depths that keep their phase. The largest gain was 1.05 eV a cell, or 70% of their mean solution energy."], "members": [{"member": "monoclinic (P2₁/c), (-111)", "note": "Its record lists doubts. With the dopants in the second layer, the O vacancy has ended at or partly at the top face, so the values there include its own segregation.", "r²SCAN+rVV10": -0.421, "r²SCAN": -0.407, "PBEsol": -0.387, "LDA": -0.372, "one-shot HSE06": -0.367}, {"member": "monoclinic (P2₁/c), (001)", "note": "Its record lists doubts. With the dopants in the second layer, the O vacancy has ended at or partly at the top face, so the values there include its own segregation.", "r²SCAN+rVV10": -0.439, "r²SCAN": -0.396, "PBEsol": -0.415, "LDA": -0.479, "one-shot HSE06": -0.32}, {"member": "polar orthorhombic (Pca2₁), (100)", "note": "Its record lists doubts. With the dopants in the middle, the bonds of a face's layer change by 0.36 Å, though the film passes our mark, so the values that count from it include that rearrangement.", "r²SCAN+rVV10": -0.544, "r²SCAN": -0.503, "PBEsol": -0.521, "LDA": -0.608, "one-shot HSE06": -0.477}, {"member": "tetragonal (P4₂/nmc), (101)", "note": "The film leaves its phase with the dopants in the top layer and in the middle, so no value here counts from that. The undoped film may have such a lower form too, whether or not its own record has found one, so this doesn't show that the dopants cause it."}], "agreement": {"margin": 0.03, "all methods": {"on_each_member's_sign": {"agree": 3, "disagree": 0}, "on_each_pair's_order": {"agree": 2, "disagree": 1}}, "r²SCAN against r²SCAN+rVV10": {"on_each_member's_sign": {"agree": 3, "disagree": 0}, "on_each_pair's_order": {"agree": 2, "disagree": 0, "too_close_to_tell": 1}, "mean_difference": 0.0327, "mean_absolute_difference_as_percent_of_the_mean_size": 7.0, "mean_absolute_difference_in_changes_between_members_as_percent_of_their_mean_size": 23.6}, "PBEsol against r²SCAN+rVV10": {"on_each_member's_sign": {"agree": 3, "disagree": 0}, "on_each_pair's_order": {"agree": 2, "disagree": 0, "too_close_to_tell": 1}, "mean_difference": 0.027, "mean_absolute_difference_as_percent_of_the_mean_size": 5.8, "mean_absolute_difference_in_changes_between_members_as_percent_of_their_mean_size": 8.9}, "LDA against r²SCAN+rVV10": {"on_each_member's_sign": {"agree": 3, "disagree": 0}, "on_each_pair's_order": {"agree": 2, "disagree": 0, "too_close_to_tell": 1}, "mean_difference": -0.0183, "mean_absolute_difference_as_percent_of_the_mean_size": 10.9, "mean_absolute_difference_in_changes_between_members_as_percent_of_their_mean_size": 91.9}, "one-shot HSE06 against r²SCAN+rVV10": {"on_each_member's_sign": {"agree": 3, "disagree": 0}, "on_each_pair's_order": {"agree": 2, "disagree": 0, "too_close_to_tell": 1}, "mean_difference": 0.08, "mean_absolute_difference_as_percent_of_the_mean_size": 17.1, "mean_absolute_difference_in_changes_between_members_as_percent_of_their_mean_size": 52.8}}}, {"quantity": "the solution energy in the middle, against the dopants' and the host's own compounds, in eV for each atom of the first-named dopant", "methods_and_checks": ["Single points, in VASP unless another code is named, on r²SCAN+rVV10 structures that the learned potential PET-MAD searched, at 0 K with static nuclei. One-shot HSE06 is HSE06's energy and levels on r²SCAN+rVV10's orbitals, without self-consistency. Each member is in the lowest form that was found to keep its phase and its dopants' depth, and their sites in those needn't be alike. r²SCAN+rVV10's segregation energies, against 4 estimated from annealed surfaces (Y in ZrO2 and Al2O3, Ca in MgO and Mg in Al2O3): 143% off on average (our mark is 50%), and 3 are too large in size; 4 of 4 have the right sign. This missed our marks. Their trends across dopants, and the solution energies, are unchecked. A search with twice the effort, from another seed, found a lower form, by over 0.05 eV a cell, in 3 of 35 of the dopants' depths that keep their phase. The largest gain was 1.05 eV a cell, or 70% of their mean solution energy."], "members": [{"member": "monoclinic (P2₁/c), (-111)", "note": "Its record lists doubts. With the dopants in the second layer, the O vacancy has ended at or partly at the top face, so the values there include its own segregation.", "r²SCAN+rVV10": 0.832, "r²SCAN": 0.767, "PBEsol": 0.728, "LDA": 0.807, "one-shot HSE06": 0.736}, {"member": "monoclinic (P2₁/c), (001)", "note": "Its record lists doubts. With the dopants in the second layer, the O vacancy has ended at or partly at the top face, so the values there include its own segregation.", "r²SCAN+rVV10": 0.811, "r²SCAN": 0.772, "PBEsol": 0.719, "LDA": 0.771, "one-shot HSE06": 0.76}, {"member": "polar orthorhombic (Pca2₁), (001), with 2 × (OH⁻ added on the polarisation's positive face and H⁺ added on its negative one)", "note": "Its record lists doubts. With the dopants in the middle, the bonds of a face's layer change by 0.48 Å, though the film passes our mark, so the values that count from it include that rearrangement. Its top is the polarisation's negative face.", "r²SCAN+rVV10": 0.098, "r²SCAN": 0.036, "PBEsol": 0.029, "LDA": 0.111, "one-shot HSE06": 0.011}, {"member": "polar orthorhombic (Pca2₁), (100)", "note": "Its record lists doubts. With the dopants in the middle, the bonds of a face's layer change by 0.36 Å, though the film passes our mark, so the values that count from it include that rearrangement.", "r²SCAN+rVV10": 0.655, "r²SCAN": 0.623, "PBEsol": 0.556, "LDA": 0.557, "one-shot HSE06": 0.602}, {"member": "tetragonal (P4₂/nmc), (101)", "note": "The film leaves its phase with the dopants in the top layer and in the middle, so no value here counts from that. The undoped film may have such a lower form too, whether or not its own record has found one, so this doesn't show that the dopants cause it."}], "agreement": {"margin": 0.03, "all methods": {"on_each_member's_sign": {"agree": 3, "disagree": 0, "too_close_to_tell": 1}, "on_each_pair's_order": {"agree": 5, "disagree": 0, "too_close_to_tell": 1}}, "r²SCAN against r²SCAN+rVV10": {"on_each_member's_sign": {"agree": 4, "disagree": 0}, "on_each_pair's_order": {"agree": 5, "disagree": 0, "too_close_to_tell": 1}, "mean_difference": -0.0495, "mean_absolute_difference_as_percent_of_the_mean_size": 8.3, "mean_absolute_difference_in_changes_between_members_as_percent_of_their_mean_size": 5.2}, "PBEsol against r²SCAN+rVV10": {"on_each_member's_sign": {"agree": 3, "disagree": 0, "too_close_to_tell": 1}, "on_each_pair's_order": {"agree": 5, "disagree": 0, "too_close_to_tell": 1}, "mean_difference": -0.091, "mean_absolute_difference_as_percent_of_the_mean_size": 15.2, "mean_absolute_difference_in_changes_between_members_as_percent_of_their_mean_size": 4.7}, "LDA against r²SCAN+rVV10": {"on_each_member's_sign": {"agree": 4, "disagree": 0}, "on_each_pair's_order": {"agree": 5, "disagree": 0, "too_close_to_tell": 1}, "mean_difference": -0.0375, "mean_absolute_difference_as_percent_of_the_mean_size": 7.3, "mean_absolute_difference_in_changes_between_members_as_percent_of_their_mean_size": 14.8}, "one-shot HSE06 against r²SCAN+rVV10": {"on_each_member's_sign": {"agree": 3, "disagree": 0, "too_close_to_tell": 1}, "on_each_pair's_order": {"agree": 5, "disagree": 0, "too_close_to_tell": 1}, "mean_difference": -0.0718, "mean_absolute_difference_as_percent_of_the_mean_size": 12.0, "mean_absolute_difference_in_changes_between_members_as_percent_of_their_mean_size": 7.2}}}, {"quantity": "the solution energy in the top layer, against the dopants' and the host's own compounds, in eV for each atom of the first-named dopant", "methods_and_checks": ["Single points, in VASP unless another code is named, on r²SCAN+rVV10 structures that the learned potential PET-MAD searched, at 0 K with static nuclei. One-shot HSE06 is HSE06's energy and levels on r²SCAN+rVV10's orbitals, without self-consistency. Each member is in the lowest form that was found to keep its phase and its dopants' depth, and their sites in those needn't be alike. r²SCAN+rVV10's segregation energies, against 4 estimated from annealed surfaces (Y in ZrO2 and Al2O3, Ca in MgO and Mg in Al2O3): 143% off on average (our mark is 50%), and 3 are too large in size; 4 of 4 have the right sign. This missed our marks. Their trends across dopants, and the solution energies, are unchecked. A search with twice the effort, from another seed, found a lower form, by over 0.05 eV a cell, in 3 of 35 of the dopants' depths that keep their phase. The largest gain was 1.05 eV a cell, or 70% of their mean solution energy."], "members": [{"member": "monoclinic (P2₁/c), (-111)", "note": "Its record lists doubts. With the dopants in the second layer, the O vacancy has ended at or partly at the top face, so the values there include its own segregation.", "r²SCAN+rVV10": 0.024, "r²SCAN": 0.044, "PBEsol": 0.051, "LDA": 0.049, "one-shot HSE06": 0.074}, {"member": "monoclinic (P2₁/c), (001)", "note": "Its record lists doubts. With the dopants in the second layer, the O vacancy has ended at or partly at the top face, so the values there include its own segregation.", "r²SCAN+rVV10": -0.166, "r²SCAN": -0.128, "PBEsol": -0.187, "LDA": -0.265, "one-shot HSE06": -0.102}, {"member": "polar orthorhombic (Pca2₁), (001), with 2 × (OH⁻ added on the polarisation's positive face and H⁺ added on its negative one)", "note": "Its record lists doubts. With the dopants in the middle, the bonds of a face's layer change by 0.48 Å, though the film passes our mark, so the values that count from it include that rearrangement. Its top is the polarisation's negative face.", "r²SCAN+rVV10": -0.336, "r²SCAN": -0.295, "PBEsol": -0.309, "LDA": -0.386, "one-shot HSE06": -0.266}, {"member": "polar orthorhombic (Pca2₁), (100)", "note": "Its record lists doubts. With the dopants in the middle, the bonds of a face's layer change by 0.36 Å, though the film passes our mark, so the values that count from it include that rearrangement.", "r²SCAN+rVV10": -0.043, "r²SCAN": -0.01, "PBEsol": -0.098, "LDA": -0.203, "one-shot HSE06": 0.005}, {"member": "tetragonal (P4₂/nmc), (101)", "note": "The film leaves its phase with the dopants in the top layer and in the middle, so no value here counts from that. The undoped film may have such a lower form too, whether or not its own record has found one, so this doesn't show that the dopants cause it."}], "agreement": {"margin": 0.03, "all methods": {"on_each_member's_sign": {"agree": 2, "disagree": 0, "too_close_to_tell": 2}, "on_each_pair's_order": {"agree": 6, "disagree": 0}}, "r²SCAN against r²SCAN+rVV10": {"on_each_member's_sign": {"agree": 2, "disagree": 0, "too_close_to_tell": 2}, "on_each_pair's_order": {"agree": 6, "disagree": 0}, "mean_difference": 0.033, "mean_absolute_difference_as_percent_of_the_mean_size": 23.2, "mean_absolute_difference_in_changes_between_members_as_percent_of_their_mean_size": 5.7}, "PBEsol against r²SCAN+rVV10": {"on_each_member's_sign": {"agree": 3, "disagree": 0, "too_close_to_tell": 1}, "on_each_pair's_order": {"agree": 6, "disagree": 0}, "mean_difference": -0.0055, "mean_absolute_difference_as_percent_of_the_mean_size": 22.8, "mean_absolute_difference_in_changes_between_members_as_percent_of_their_mean_size": 24.4}, "LDA against r²SCAN+rVV10": {"on_each_member's_sign": {"agree": 3, "disagree": 0, "too_close_to_tell": 1}, "on_each_pair's_order": {"agree": 6, "disagree": 0}, "mean_difference": -0.071, "mean_absolute_difference_as_percent_of_the_mean_size": 58.7, "mean_absolute_difference_in_changes_between_members_as_percent_of_their_mean_size": 50.2}, "one-shot HSE06 against r²SCAN+rVV10": {"on_each_member's_sign": {"agree": 2, "disagree": 0, "too_close_to_tell": 2}, "on_each_pair's_order": {"agree": 6, "disagree": 0}, "mean_difference": 0.058, "mean_absolute_difference_as_percent_of_the_mean_size": 40.8, "mean_absolute_difference_in_changes_between_members_as_percent_of_their_mean_size": 6.7}}}, {"quantity": "the change in the top's vacuum level over the bottom's, with the dopants in the top layer, in eV", "methods_and_checks": [{"for": ["monoclinic (P2₁/c), (-111)", "monoclinic (P2₁/c), (001)", "polar orthorhombic (Pca2₁), (100)", "tetragonal (P4₂/nmc), (101)"], "about": "Single points, in VASP unless another code is named, on r²SCAN+rVV10 structures that the learned potential PET-MAD searched, at 0 K with static nuclei. One-shot HSE06 is HSE06's energy and levels on r²SCAN+rVV10's orbitals, without self-consistency. Each member is in the lowest form that was found to keep its phase and its dopants' depth, and their sites in those needn't be alike. It hasn't been checked against measurements. A search with twice the effort, from another seed, found a lower form, by over 0.05 eV a cell, in 3 of 35 of the dopants' depths that keep their phase. The largest gain was 1.05 eV a cell, or 70% of their mean solution energy. A doped film often has several nearly tied forms, and which is lowest can change the vacuum's step by 1 eV, or as much as its whole size."}, {"for": ["polar orthorhombic (Pca2₁), (001), with 2 × (OH⁻ added on the polarisation's positive face and H⁺ added on its negative one)"], "about": "Single points, in VASP unless another code is named, on r²SCAN+rVV10 structures that the learned potential PET-MAD searched, at 0 K with static nuclei. One-shot HSE06 is HSE06's energy and levels on r²SCAN+rVV10's orbitals, without self-consistency. Each member is in the lowest form that was found to keep its phase and its dopants' depth, and their sites in those needn't be alike. It hasn't been checked against measurements. A search with twice the effort, from another seed, found a lower form, by over 0.05 eV a cell, in 3 of 35 of the dopants' depths that keep their phase. The largest gain was 1.05 eV a cell, or 70% of their mean solution energy. With hydrogen on the faces, the levels depend on which of several nearly tied arrangements is lowest. In 33 of our first 94 watered films with several forms, those within 0.1 eV of each other differed by over 0.5 eV in the vacuum's step, and by up to 1.9 eV, or 30% of an ionisation energy. A doped film often has several nearly tied forms, and which is lowest can change the vacuum's step by 1 eV, or as much as its whole size."}], "members": [{"member": "monoclinic (P2₁/c), (-111)", "note": "Its record lists doubts. With the dopants in the second layer, the O vacancy has ended at or partly at the top face, so the values there include its own segregation.", "r²SCAN+rVV10": -0.84, "r²SCAN": -0.84, "PBEsol": -0.79, "LDA": -0.79}, {"member": "monoclinic (P2₁/c), (001)", "note": "Its record lists doubts. With the dopants in the second layer, the O vacancy has ended at or partly at the top face, so the values there include its own segregation. "}, {"member": "polar orthorhombic (Pca2₁), (001), with 2 × (OH⁻ added on the polarisation's positive face and H⁺ added on its negative one)", "note": "Its record lists doubts. With the dopants in the middle, the bonds of a face's layer change by 0.48 Å, though the film passes our mark, so the values that count from it include that rearrangement. Its top is the polarisation's negative face.", "r²SCAN+rVV10": -0.04, "r²SCAN": -0.05, "PBEsol": -0.03, "LDA": -0.01}, {"member": "polar orthorhombic (Pca2₁), (100)", "note": "Its record lists doubts. With the dopants in the middle, the bonds of a face's layer change by 0.36 Å, though the film passes our mark, so the values that count from it include that rearrangement.", "r²SCAN+rVV10": -0.43, "r²SCAN": -0.43, "PBEsol": -0.43, "LDA": -0.42}, {"member": "tetragonal (P4₂/nmc), (101)", "note": "The film leaves its phase with the dopants in the top layer and in the middle, so no value here counts from that. The undoped film may have such a lower form too, whether or not its own record has found one, so this doesn't show that the dopants cause it."}]}]}